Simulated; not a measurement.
{"formula": "K3ICl2", "space_group": "P-3m1", "property": "refractive index and optical absorption", "method": {"name": "r²SCAN with spin–orbit coupling, by independent particles, with the shift that would give HSE06's gap without the coupling, and without excitons, local fields or phonons", "program": "dft", "known_error": "In our tests it missed 15 measured gaps of compounds of Tl, Pb or Bi by 0.4 eV on average, mostly too low, and eight refractive indices were 4% too high."}, "notes": ["Each transition is smeared by 0.1 eV, which limits how well an onset is placed.", "The onsets rest on HSE06's gap, which is too narrow in such halides, and leave out excitons, which lower a real edge and so take back part of that error. In our tests on five, that gap lay from 1.5 eV under the measured edge of absorption to 0.3 above it.", "The remaining notes are on the crystal's structure and ground state.", "The gap of a halide in r²SCAN+rVV10 is typically 25 to 35% too narrow, by our tests.", "With spin–orbit coupling a gap in r²SCAN+rVV10 is usually too narrow, so it needn't be nearer the real one than the gap without."], "values": {"refractive_index_at_long_wavelengths": 1.63, "electronic_permittivity": 2.65, "refractive_index_at_589_nm": 1.65, "refractive_index_at_589_nm_by_polarisation": {"across c": 1.65, "along c": 1.66}, "birefringence_at_long_wavelengths": 0.007, "birefringence_at_589_nm": 0.007, "abbe_number": 35, "onset_of_direct_absorption_at_1_per_μm_eV": 4.99, "onset_above_band_gap_eV": 0.52, "onset_of_direct_absorption_at_10_per_μm_eV": 6.18, "direct_absorption_at_589_nm_per_μm": 0, "efficiency_of_an_ideal_solar_cell_0.5_μm_thick_by_direct_absorption_percent": 0.0}, "structure": {"cell": {"a": 4.584, "c": 11.261}, "sites": [["K", "1a", 0, 0, 0], ["K", "2d", "1/3", "2/3", 0.3054], ["I", "1b", 0, 0, 0.5], ["Cl", "2d", "1/3", "2/3", 0.8475]], "relaxed_in": "r²SCAN+rVV10", "starting_structure": "a calculated one from the Open Quantum Materials Database"}, "ground_state": {"method": "r²SCAN+rVV10", "program": "dft", "energy_above_hull_meV_per_atom": 15, "magnetic_order": "none"}, "notes_on_the_results": {"notes": ["Every transition is moved up by 0.46 eV, which without the coupling would make the least direct gap 4.78 eV, as in HSE06. The coupling narrows r²SCAN's least direct gap by 0.32 eV, to 4.01 eV, which the shift makes 4.47 eV. It narrows r²SCAN's band gap by 0.32 eV, and the same change turns the 4.78 eV in HSE06 into 4.47 eV.", "Direct absorption that is under 1 per μm, but can still matter in a thick piece, begins at the least direct gap of 4.47 eV.", "Some polarisation reaches 1 per μm at 4.91 eV, and at 5.04 eV all of them do, a spread of 0.13 eV. By axis, it is first reached at 4.91 eV across c and 5.04 eV along c.", "Up to 11 eV, the mean ε₂, smoothed by 0.1 eV, has a peak of 4.0 at 9.3 eV.", "Without the coupling, by the same functional and shift, absorption would reach 1 per μm at 5.07 eV, which is 0.29 eV above its band gap of 4.78 eV; the spread between polarisations would be 0.73 eV; the index at 589 nm would be 1.65; the Abbe number would be 35.8; a film's efficiency would be 0.0%."]}, "run_times": {"this_property": ["r²SCAN single point, 2 runs (6 atoms): 5 s (50 k-points) and 21 s (243 k-points) on 4 vCPUs (Intel Xeon).", "r²SCAN single point with band energies, 2 runs (6 atoms, 50 k-points): 6 s (bands at 51 k-points) and 13 s (bands at 3 k-points) on 4 vCPUs (Intel Xeon).", "HSE06 single point with band energies (6 atoms, 36 k-points, bands at 2 k-points): 14 s on 16 vCPUs (Intel Xeon).", "r²SCAN+SOC single point with band energies (6 atoms, 50 k-points, with a search for the band edges over many further k-points): 6 s on 16 vCPUs (Intel Xeon).", "r²SCAN+SOC single point with independent-particle optics (6 atoms, 144 k-points, 9,216-point k-mesh for the optics, 130 bands): 5.5 min on 16 vCPUs (Intel Xeon).", "r²SCAN single point with independent-particle optics (6 atoms, 144 k-points, 9,216-point k-mesh for the optics, 65 bands): 45 s on 16 vCPUs (Intel Xeon).", "r²SCAN single point with independent-particle optics (6 atoms, 72 k-points, 65 bands, k·p interpolation between the k-points): 29 s on 4 vCPUs (Intel Xeon).", "Together these used 1.8 vCPU-hours."]}}